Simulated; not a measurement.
{"formula": "La2Au", "space_group": "Pnma", "property": "Bader charges", "method": {"name": "r²SCAN, with Bader's analysis of the density", "program": "our DFT code", "known_error": "In our tests on over 100 crystals, our DFT code's and VASP's mean charges of an element differed by 0.01 e in the median, and by about 0.3 e at most, in perchlorates, where our DFT code's match a calculation with all the electrons."}, "notes": ["A Bader charge is not an oxidation state: in a salt it's usually smaller, and in an alloy it also counts how the atoms share the space.", "Our own script averages the atoms' charges, and gives any maximum of the density on a bond between two like atoms of a non-metal or metalloid to those atoms.", "Electrons between the atoms, as in an electride, count as an atom's unless the density has a maximum there.", "The values leave out spin–orbit coupling."], "values": {"mean_charges_e": {"La": 1.11, "Au": -2.22}, "mean_basin_volumes_Å3": {"La": 27.0, "Au": 37.9}}, "structure": {"cell": {"a": 7.463, "b": 5.173, "c": 9.514}, "sites": [["La", "4c", 0.0002, 0.25, 0.1722], ["La", "4c", 0.1501, 0.25, 0.5922], ["Au", "4c", 0.2416, 0.25, 0.9084]], "relaxed_in": "r²SCAN", "starting_structure": "a calculated one from the Materials Project"}, "ground_state": {"method": "r²SCAN", "program": "our DFT code", "energy_above_hull_meV_per_atom": 0, "magnetic_order": "none"}, "run_times": {"this_property": ["Our DFT code, r²SCAN single point with Bader charges (12 atoms, 240 k-points): 13 s on 16 vCPUs (AMD EPYC)."]}}